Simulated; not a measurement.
{"formula": "Sc6InSn", "space_group": "P4/mmm", "property": "magnetic ground state among collinear orders", "method": {"name": "r²SCAN", "program": "dft", "known_error": "On metals with no moment on V to Ni or in an f shell in our tests, it told rightly whether a magnet has a net moment or is an antiferromagnet in 4 of 7, gave moments to 7 of 18 that have no magnetic order, and made weak magnets' moments several times too large. Its competing phases and elements may have used any of our builds. Put on one zero, their energies agreed within 0.13 meV per atom in nine of ten, but about one magnetic run in fifty ended in another state."}, "notes": ["The moments are spins alone, and a site's is that within a sphere whose radius is about 0.4 of its atom's shortest bond.", "A label such as Sc1 counts that element's sites, in the structure's order.", "The values with spin–orbit coupling rest on a further run, with no atom moved and the spins started along c. All the others leave it out.", "The polarisation is averaged over about 0.1 eV.", "r²SCAN can give a metal moments that are too large, or that the real one lacks, and can choose the wrong order."], "caution": "Some of these results are doubtful; see the notes after them.", "structure": {"cell": {"a": 4.521, "c": 9.035}, "sites": [["Sc", "1a", 0, 0, 0], ["Sc", "1b", 0, 0, 0.5], ["Sc", "4i", 0, 0.5, 0.2496], ["In", "1c", 0.5, 0.5, 0], ["Sn", "1d", 0.5, 0.5, 0.5]], "relaxed_in": "r²SCAN", "starting_structure": "a calculated one from the Alexandria database"}, "values": {"magnetic_order": "ferromagnetic", "kind_of_order_is_decided_in_this_method": true, "net_moment_μB_per_formula_unit": 4.58, "magnetisation_T": 0.29, "site_moments_μB": {"Sc1": 0.5, "Sc2": 0.63, "Sc3": 0.57, "In": -0.06, "Sn": -0.07}, "spin_polarisation_at_fermi_level_percent": 65, "with_spin_orbit": {"sizes_of_spin_moments_μB": {"Sc": {"from": 0.5, "to": 0.63}}, "net_spin_moment_μB_per_formula_unit": 4.53}, "without_it_on_the_same_k_points": {"sizes_of_spin_moments_μB": {"Sc": {"from": 0.5, "to": 0.62}}, "net_spin_moment_μB_per_formula_unit": 4.53}, "list_of_orders": [{"order": "parallel spins", "energy_meV_per_magnetic_atom": 0}, {"order": "spins opposed in all of the Sc1–Sc3 pairs at 3.19 Å and none of the Sc3–Sc3 pairs at 3.20 Å (0.2 to 0.7 μB on Sc)", "energy_meV_per_magnetic_atom": 34}, {"order": "spins opposed in half of the Sc1–Sc3 pairs at 3.19 Å and none of the Sc3–Sc3 pairs at 3.20 Å (0.2 to 0.7 μB on Sc)", "energy_meV_per_magnetic_atom": 35}]}, "ground_state": {"method": "r²SCAN", "program": "dft", "energy_above_hull_meV_per_atom": 14}, "notes_on_the_results": {"notes": ["By their coarse meshes of k-points, the list's energies can be several meV off.", "This is the lowest state found from 16 collinear starts. The list's distances and energies, per Sc, are from rougher runs with fewer k-points, on the structure relaxed from parallel spins. With the two compared states relaxed and with the full k-points, the best other state (spins opposed in half of the Sc1–Sc3 pairs at 3.19 Å and none of Sc3–Sc3 at 3.20 Å) lies 29 meV per Sc higher. The list leaves out further states, from +58 up."]}}